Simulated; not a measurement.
{"step": "SiHCl3* → SiCl3* + H*", "face": "CoSi₂(110)", "about": "Part of a network of reactions for the thermal atomic layer deposition of CoSi2 on itself. The slab was cut from the crystal at rev-vdW-DF2's lattice (a = 5.349 Å), and is 7.6 Å thick, with its lowest 60% of atoms held and Co and Si outermost. In rev-vdW-DF2 its surface energy is 16% above that of the lowest face that was tried, (111), at chemical potentials midway between those of the film's equilibria with its two neighbouring solids. In rev-vdW-DF2's tests of this slab with Cl, CO and an adatom, a finer k-mesh than the energies' moved an energy of adsorption by up to 0.03 eV (1.8%), a wider cell (where the site was the same) by 0.02 eV (1.3%), and more held layers by 0.03 eV (1.8%), where the percentages are of those energies' mean size.", "method": "Plane-wave PAW DFT in our DFT code. rev-vdW-DF2 made the structures and vibrations, from starts that learned potentials proposed, and r²SCAN+rVV10, optB88-vdW and RPBE are single points on those structures. optB88-vdW is close kin to rev-vdW-DF2, so their agreement shows little, and RPBE has no dispersion, so it binds large fragments too weakly. A star marks what is adsorbed. Each fragment is alone in its cell on a clean face, where a film that grows is crowded and rough. Energies are electronic, with no zero-point energy unless they say so. The slab is Co30Si60, with its lowest 54 atoms held, in a cell of 1.21 nm² by 25 Å, with a dipole correction. Its k-mesh is 2×2 shifted for structures and 3×3 shifted for energies, which are extrapolated from a Gaussian smearing of 0.2 eV. Each energy had a search for lower electronic states. rev-vdW-DF2's also tested for a magnet, and the other methods have spin only where it found one. Wavenumbers are with the slab held still, so by the reduced mass the stretch of a bond to one of its atoms is too low, by up to about half where that atom is much the lighter. Reactants and products are each at their lowest found, and apart, from runs that aren't among those timed here. For a metal complex that any cycle doses, a whole silane, H2, O2, O3 and N2O, that is only among the forms in which it lands from the gas. Free molecules and solids were relaxed in rev-vdW-DF2 too, in cells and meshes of their own, and each method has one cutoff for them and the slab. Atoms count as bonded within 1.22 times the sum of their covalent radii plus 0.1 Å, and hollows of different stacking aren't told apart.", "search": "The learned potential PET-MAD began 18 scans and 40 guesses with the bonds half made, and refined the lowest, which it also tried at 24 other places. Another learned potential climbed from 32 copies of the lowest tops. DFT tried 2 of the lowest paths, and a lower one may exist. Moves between sites and conformers are taken to be faster than the step. One calculator jumped between all these structures, which is the likely cause of any warning on its trajectory's energy.", "known_errors": ["Against 15 barriers of small molecules on Ru, Rh, Ir and NiAl, derived from measurements (three are those of functionals that match molecular beams, one of them RPBE), the mean absolute error was 0.41 eV (46% of the mean size) in rev-vdW-DF2, 0.50 (55%) in r²SCAN+rVV10, 0.35 (39%) in optB88-vdW and 0.16 (18%) in RPBE. On average rev-vdW-DF2 put the 7 from the gas 0.56 eV (77%) too low, the 5 splittings on the surface 0.29 eV (31%) too low and the 3 recombinations 0.28 eV (22%) too high. In rev-vdW-DF2, 29 differences between them of over 0.2 eV (0.87 on average) were 58% off, and 86% had the right sign. So rev-vdW-DF2 missed our pass mark (0.2 eV and 25%, with differences under 50% off and 85% right in sign). RPBE met it. Trends between faces are barely tested. No measured case had a halogen, a precursor or a large ligand, or was on Mo or a silicide.", "A random 162 steps were searched again on PET-MAD alone, about three times as hard and from another seed. In rev-vdW-DF2 its top was over 0.1 eV lower (about 14% of a typical barrier) in 24, and that much higher in 11. Only 10 of the lower ones were converged saddles that lead to the products, and those were at most 0.5 eV lower.", "As a test of the program alone, VASP made r²SCAN+rVV10 single points on the same structures for 1099 steps of smaller fragments without spin. Its barriers differed from our DFT code's by a mean 0.004 eV (0.6% of their mean size), and by at most 0.03."], "outcome": "In DFT a rough band between a minimum of the reactants and one of the products showed no saddle above both, so the top is the highest minimum on it.", "top_above_the_reactants_eV": {"rev-vdW-DF2": -0.06, "r²SCAN+rVV10": -0.08, "optB88-vdW": -0.05, "RPBE": -0.11, "range": "0.06 eV, of values near zero (0.03 eV without RPBE)"}, "top_above_the_free_molecule_eV": {"rev-vdW-DF2": -0.49, "r²SCAN+rVV10": -0.56, "optB88-vdW": -0.58, "RPBE": 0.13, "range": "0.71 eV, 161% of their mean size (0.09 eV without RPBE)", "signs": "differ, but only by RPBE's"}, "reaction_energy_eV": {"rev-vdW-DF2": -0.87, "r²SCAN+rVV10": -1.07, "optB88-vdW": -0.74, "RPBE": -0.56, "range": "0.51 eV, 63% of their mean size (0.33 eV without RPBE)", "signs": "agree"}, "rates": {"about": "By transition-state theory, at kT/h over the highest in free energy of the top and the two sides, with no tunnelling, diffusion or count of equivalent paths. Where two fragments meet, a constant is per site, and is to be multiplied by both coverages. The adsorbate's atoms vibrate harmonically on a rigid slab, with imaginary modes and those under 50 cm⁻¹ raised to that, which understates the entropy of what is loosely bound.", "°C": [200, 300, 400], "forward": "In every method its free energy only falls, so it's at the theory's ceiling of kT/h, about 1e13 per s.", "backward": {"rev-vdW-DF2_zero_point_change_to_the_top_eV": 0.03, "rev-vdW-DF2_prefactor_over_the_top_at_300_°C_per_s": "4.2e+13", "log10_rate_constant_per_s": {"rev-vdW-DF2": [3.7, 5.5, 6.8], "r²SCAN+rVV10": [1.6, 3.8, 5.3], "optB88-vdW": [5.1, 6.6, 7.7], "RPBE": [7.1, 8.3, 9.1], "range": [5.5, 4.5, 3.8], "range_without_RPBE": [3.5, 2.8, 2.4]}}, "from_the_gas": {"about": "Of an ideal gas that is trapped at every collision, and then either leaves or takes this step, on 15 sites a nm².", "collisions_per_site_and_s_at_10_Pa": [6900.0, 6300.0, 5800.0], "log10_chance_per_collision": {"rev-vdW-DF2": [-0.1, -0.2, -0.3], "r²SCAN+rVV10": [0.0, -0.1, -0.1], "optB88-vdW": [0.0, 0.0, -0.1], "RPBE": [-6.3, -5.5, -5.0], "range": [6.3, 5.5, 4.9], "range_without_RPBE": [0.1, 0.2, 0.2]}}}, "in_rev-vdW-DF2": {"apart": {"SiHCl3*": "Cl to 1 Co", "SiCl3*": "Si to 1 Co", "H*": "H to 1 Co and 1 Si"}, "along_the_path": {"before": {"eV_against_the_top_on_the_structures_mesh": 0.0, "parting_Si2–H3_Å": 1.52, "bonded": "H to 1 Co"}, "top": {"eV_against_the_top_on_the_structures_mesh": 0.0, "parting_Si2–H3_Å": 1.52, "bonded": "H to 1 Co"}, "after": {"eV_against_the_top_on_the_structures_mesh": -0.72, "parting_Si2–H3_Å": 2.43, "bonded": "Si to 1 Co; H to 1 Co and 1 Si"}}, "at_the_top": {"bonds_to_the_slab_Å": {"H3–Co(s)": [1.75]}, "own_bonds_Å": {"Cl1–Si2": 2.04, "Si2–H3": 1.52, "Si2–Cl4": 2.04, "Si2–Cl5": 2.04}, "bader_charge_e": -0.02, "bader_charges_e": {"Cl1": -0.73, "Si2": 2.76, "H3": -0.61, "Cl4": -0.73, "Cl5": -0.72}, "work_function_eV": {"clean": 5.09, "with_it": 4.95}, "d_band_centre_of_the_bonded_atoms_when_clean_eV": -1.17, "largest_move_of_a_slab_atom_Å": 0.1, "wavenumbers_cm-1": "7i 13 19 44 67 70 165 169 237 442 552 580 596 702 1997", "structure_Å": "Cl1 0.00 0.00 3.72; Si2 -1.40 1.41 3.27; H3 -1.83 1.27 1.82; Cl4 -0.69 3.28 3.64; Cl5 -3.11 1.08 4.34; Co(s) -1.61 1.34 0.08"}}, "notes": ["SiHCl3* is taken as it lands from the gas, with no full bond from its Si to the slab. A form with one may be much lower, and may be the one in which it lands on another face.", "Another path has a saddle in rev-vdW-DF2, at +0.42 eV from this top.", "In RPBE the reactant lies above the free molecule at this structure, so that method's rates here mean little.", "In rev-vdW-DF2, r²SCAN+rVV10, optB88-vdW, RPBE the top lies below the reactants or the products, so the barrier is only the rise to the higher of those."], "doubts": ["Some of these results are doubtful; see the notes after them."], "notes_on_the_results": {"doubts": ["On PET-MAD the molecule broke as it landed in 12 of 112 tries, so it probably also has a faster way to split than this one."]}, "run_times": ["a search for a fragment's poses with the learned potential PET-MAD (95 atoms): 813 s on 16 vCPUs (AMD EPYC).", "a search for a step's saddles with the learned potential PET-MAD (95 atoms): 1,983 s on 16 vCPUs (Intel Xeon).", "rev-vdW-DF2 search for a saddle and its ends in our DFT code, with the learned potential PET-MAD choosing the steps, 2 runs (95 atoms): 277 to 2,883 s each on 16 vCPUs (Intel Xeon).", "rev-vdW-DF2 relaxation of a slab in our DFT code (90 atoms): 25 s on 16 vCPUs (AMD EPYC).", "rev-vdW-DF2 single point on a slab in our DFT code, with a search for lower electronic states, 3 runs (90 to 95 atoms): 59 to 471 s each on 16 vCPUs (AMD EPYC, Intel Xeon).", "r²SCAN+rVV10 single point on a slab in our DFT code, with a search for lower electronic states, 2 runs (90 to 95 atoms): 132 to 303 s each on 16 vCPUs (AMD EPYC, Intel Xeon).", "optB88-vdW single point on a slab in our DFT code, with a search for lower electronic states, 2 runs (90 to 95 atoms): 97 to 154 s each on 16 vCPUs (Intel Xeon).", "RPBE single point on a slab in our DFT code, with a search for lower electronic states, 2 runs (90 to 95 atoms): 38 to 44 s each on 16 vCPUs (AMD EPYC).", "searches for saddles and their ends with a learned potential, and not DFT (95 atoms): 24 s on one shared H100.", "rev-vdW-DF2 force constants of an adsorbate by finite differences in our DFT code (95 atoms): 1,278 s on 16 vCPUs (Intel Xeon)."]}